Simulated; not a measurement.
{"material": "amorphous C₆₅B₂₆N₉ at 2.812 g/cm³", "nominal_atomic_percent": {"B": 26.0, "C": 65.0, "N": 9.0}, "how_its_cells_were_made": "Learned potentials (NEPs) cooled 6 melts of about 101 atoms (starting temperature 4500 to 4600 K) at 9.9 to 10 K/ps, at the stated density. Of several coolings of each, the amorphous one of lowest energy was annealed by the learned potential PET-MAD. The amorphous ones were 3 from NEP89. VASP, in r²SCAN+rVV10 without spin, then relaxed each glass's atoms at 0 K. Springs hindered gas molecules from forming while it was hot. The density is an input. So fast a quench leaves far more dangling bonds than a real film has, and the composition may really crystallise or unmix.", "cell": "Number 3 of 3. One cell's values scatter about the glass's.", "atoms_in_the_cell": {"B": 27, "C": 67, "N": 9}, "structure": {"method": "A learned potential's quench, last relaxed in r²SCAN+rVV10 by our DFT code.", "cubic_cell_side_angstrom": 8.971, "positions_angstrom": {"B": [[1.34, 7.82, 0.15], [4.44, 5.53, 1.84], [4.96, 3.57, 2.08], [6.38, 7.78, 3.0], [2.6, 1.95, 2.1], [5.9, 0.63, 4.89], [6.58, 5.57, 4.79], [3.99, 7.83, 2.36], [2.98, 7.22, 7.19], [7.63, 2.48, 1.04], [5.71, 5.68, 6.98], [8.51, 2.12, 2.48], [0.38, 1.07, 3.55], [6.17, 1.28, 8.3], [6.15, 3.11, 4.48], [6.51, 4.17, 8.85], [3.73, 2.62, 4.07], [4.35, 5.0, 4.77], [7.92, 1.64, 5.39], [2.02, 4.33, 4.72], [1.03, 0.3, 5.84], [8.41, 0.45, 1.83], [3.62, 3.44, 5.96], [4.83, 7.36, 5.15], [2.19, 5.32, 6.74], [2.46, 1.45, 0.55], [7.67, 8.39, 0.42]], "C": [[4.77, 0.49, 6.4], [4.87, 7.87, 3.62], [7.63, 6.78, 0.22], [1.37, 1.93, 8.53], [2.81, 2.39, 6.78], [1.6, 2.99, 7.52], [7.21, 4.25, 2.63], [3.35, 4.36, 8.69], [8.55, 7.21, 5.59], [1.8, 4.64, 2.18], [4.18, 3.31, 8.68], [3.86, 6.89, 8.46], [3.49, 0.18, 5.99], [2.02, 4.37, 8.0], [7.13, 5.67, 2.26], [4.7, 1.07, 2.53], [2.05, 7.64, 4.98], [2.58, 1.68, 4.47], [8.28, 6.03, 1.36], [5.86, 5.96, 1.49], [0.96, 7.61, 5.95], [1.84, 1.39, 3.33], [7.07, 6.47, 3.62], [6.2, 1.98, 0.7], [1.1, 5.21, 8.91], [5.78, 0.79, 1.55], [7.07, 0.1, 8.06], [2.54, 4.7, 3.36], [0.7, 3.77, 5.32], [0.34, 6.79, 2.07], [8.11, 2.49, 6.74], [0.48, 3.16, 6.55], [5.73, 8.44, 5.97], [2.52, 7.51, 2.51], [0.56, 4.13, 2.05], [8.33, 6.69, 7.94], [1.74, 7.56, 3.66], [4.38, 0.04, 1.39], [5.39, 3.31, 0.56], [0.25, 0.01, 0.53], [5.0, 0.3, 3.73], [8.91, 4.68, 0.82], [8.32, 6.97, 4.27], [3.98, 2.29, 7.7], [6.51, 7.96, 7.12], [6.91, 8.8, 1.92], [7.26, 4.21, 5.17], [0.75, 6.52, 8.18], [6.22, 6.43, 0.25], [3.5, 5.6, 0.51], [1.66, 6.95, 1.51], [0.26, 1.15, 8.53], [5.03, 1.49, 7.36], [2.96, 8.1, 8.73], [7.19, 3.73, 6.54], [8.51, 3.68, 3.05], [5.42, 6.82, 8.07], [3.88, 5.2, 3.24], [8.09, 1.28, 7.69], [7.71, 7.09, 6.78], [2.09, 5.6, 1.03], [3.34, 7.75, 5.69], [2.41, 1.16, 5.89], [0.38, 7.2, 3.35], [4.02, 2.43, 2.59], [1.53, 6.65, 6.95], [8.54, 3.93, 4.51]], "N": [[3.1, 4.79, 5.71], [8.96, 0.8, 4.92], [4.68, 3.39, 4.95], [6.13, 3.61, 3.01], [6.43, 4.48, 7.4], [6.69, 1.78, 4.74], [5.35, 5.9, 5.52], [7.82, 3.8, 0.45], [3.38, 0.3, 0.38]]}}, "density": {"method": "It's an input.", "g_per_cm3": 2.81}, "pressure": {"method": "The static pressure at that density, in r²SCAN+rVV10 by our DFT code.", "known_error": "It was within 1.5 GPa of VASP's in 19 films. It depends on the quench, and isn't a prediction of a deposited film's stress.", "caution": "Some of these results are doubtful; see the notes after them.", "gpa": 11.5, "notes_on_the_results": {"caution": ["At this density the quenched network is strongly compressed, so the values below aren't those of a film that is free of stress."]}}, "thermal_conductivity": {"method": "Calculated by the harmonic theory of Allen and Feldman, in r²SCAN+rVV10 without spin, by our plane-wave PAW DFT code. That relaxed the cell's atoms again at its volume, to 0.003 eV/Å, and found its force constants by perturbation theory, at 500 eV and the k-point (¼, ¼, ¼). They were interpolated to 4×4×4 wavevectors. The long-ranged forces of the Born charges are left out in this cell, where the filled and empty levels at that k-point, which may be a defect's, lie within 0.5 eV, and the levels there are smeared by 0.05 eV. A mode's diffusivity sums its couplings to the others by the heat flux, and we gave that sum's delta function a Gaussian's standard deviation of 2.6 meV, which is four spacings of the lower half of the modes. The modes have Bose–Einstein statistics, and the structure is frozen at every temperature. Anharmonicity, the long free paths of sound waves, any electrons' heat and a film's interfaces are left out.", "known_error": "It failed its check, and can read far too low. For 17 films of silicon nitride, silicon and carbon at room temperature, it gave a median 0.7 of the measured value, and 0.4 to 1.0 for eight in ten. It told them apart no better than one constant does. Hydrogenated silicon came out at a third of the measured value, and a bulk diamond-like carbon at under a tenth. Three carbon films read 0.8 to 1.5 at room temperature, and 0.4 to 0.9 at 100 K.", "cautions": ["Some of these results are doubtful; see the notes after them."], "at_300_k_w_per_m_k": 2.0, "along_x_y_and_z_at_300_k_w_per_m_k": [2.31, 1.47, 2.23], "by_temperature_w_per_m_k": {"100 K": 0.455, "150 K": 0.869, "200 K": 1.29, "250 K": 1.68, "300 K": 2.0, "400 K": 2.48, "500 K": 2.8, "600 K": 3.01}, "notes_on_the_results": {"cautions": ["In this cell, halving or doubling the Gaussian changes the value at 100 K by 32%."]}}, "notes_on_the_results": {"remarks": ["3 of the 6 melts ended with crystallites or stacked layers, and are left out."]}, "run_times": ["r²SCAN+rVV10 relaxation, perturbation theory and Allen–Feldman sums in our DFT code (103 atoms): 366 s on 16 vCPUs (AMD EPYC)."]}